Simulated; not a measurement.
{"formula": "Cs2Th2SnTe6", "space_group": "C2/m", "property": "Bader charges", "method": {"name": "r²SCAN+rVV10, with Bader's analysis of the density", "program": "our DFT code", "known_error": "In our tests on over 100 crystals, our DFT code's and VASP's mean charges of an element differed by 0.01 e in the median, and by about 0.3 e at most, in perchlorates, where our DFT code's match a calculation with all the electrons."}, "notes": ["A Bader charge is not an oxidation state: in a salt it's usually smaller, and in an alloy it also counts how the atoms share the space.", "Our own script averages the atoms' charges, and gives any maximum of the density on a bond between two like atoms of a non-metal or metalloid to those atoms.", "The values leave out spin–orbit coupling.", "The remaining notes are on the crystal's structure and ground state.", "The gap in r²SCAN+rVV10 is typically 20 to 30% too narrow, by our tests."], "values": {"mean_charges_e": {"Cs": 0.79, "Th": 2.05, "Sn": 0.77, "Te": -1.07}, "mean_basin_volumes_Å3": {"Cs": 41.1, "Th": 24.3, "Sn": 26.3, "Te": 50.1}}, "structure": {"cell": {"a": 7.929, "b": 13.716, "c": 9.332, "beta": 105.98}, "sites": [["Cs", "4g", 0, 0.163, 0], ["Th", "4h", 0, 0.333, 0.5], ["Sn", "2c", 0, 0, 0.5], ["Te", "4i", 0.2792, 0, 0.3066], ["Te", "8j", 0.2334, 0.1692, 0.6933]], "relaxed_in": "r²SCAN+rVV10", "starting_structure": "a calculated one from the Alexandria database"}, "ground_state": {"method": "r²SCAN+rVV10", "program": "our DFT code", "energy_above_hull_meV_per_atom": 14, "magnetic_order": "none"}, "notes_on_the_results": {"notes": ["The basins leave out 6% of the cell, where the density is under 0.001 electrons per bohr³."]}, "run_times": {"this_property": ["Our DFT code, r²SCAN+rVV10 single point with Bader charges (11 atoms, 96 k-points): 16 s on 16 vCPUs (Intel Xeon)."]}}